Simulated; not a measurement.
{"formula": "TaNiB3", "space_group": "Cmcm", "property": "relaxed structure and formation energy", "method": {"name": "r²SCAN", "program": "dft", "known_error": "On alloys and other crystals with few anions or none in our tests, it missed measured formation enthalpies by 0.05 eV per atom and volumes by 1.5% on average. Its competing phases and elements may have used any of our builds. Put on one zero, their energies agreed within 0.13 meV per atom in nine of ten, but about one magnetic run in fifty ended in another state."}, "notes": ["A learned potential took the relaxation's first steps, and DFT finished it. No distortion of lower symmetry was looked for, except any that an order of spins or orbitals brings, so the crystal may be unstable against one.", "The values with spin–orbit coupling rest on a further run, with no atom moved. All the others leave it out.", "The hull is built from a list of measured and predicted phases of these elements, in the same method. Most of those were relaxed by a learned potential and then loosely by DFT, which in a few left the potential's cell as it was.", "In our tests the cohesive energies of 22 transition metals missed by 0.4 eV per atom on average, and a compound carries its elements' errors in proportion.", "The states at the Fermi level are averaged over about 0.1 eV.", "A label such as B1 counts that element's sites, in the structure's order.", "The formation energy is relative to bcc Ta, ferromagnetic fcc Ni and α-rhombohedral B.", "Our list of phases has no other structure of this formula, so none was compared."], "structure": {"cell": {"a": 3.221, "b": 17.875, "c": 3.044}, "sites": [["Ta", "4c", 0, 0.0758, 0.25], ["Ni", "4c", 0, 0.7943, 0.25], ["B", "4c", 0, 0.3721, 0.25], ["B", "4c", 0, 0.4749, 0.25], ["B", "4c", 0, 0.6789, 0.25]], "relaxed_in": "r²SCAN", "before_relaxation": {"source": "a calculated one from the Open Quantum Materials Database", "space_group": "Cmcm", "cell": {"a": 3.241, "b": 17.963, "c": 3.055}, "sites": [["Ta", "4c", 0, 0.0756, 0.25], ["Ni", "4c", 0, 0.7936, 0.25], ["B", "4c", 0, 0.3723, 0.25], ["B", "4c", 0, 0.4751, 0.25], ["B", "4c", 0, 0.6778, 0.25]]}}, "values": {"formation_energy_eV_per_atom": -0.519, "energy_above_hull_meV_per_atom": 58, "cohesive_energy_eV_per_atom": 6.76, "band_gap_eV": 0.0, "states_at_fermi_level_per_eV_per_atom": 0.39, "unenhanced_sommerfeld_coefficient_mJ_per_K2_per_mol_of_atoms": 0.93, "density_g_per_cm3": 10.31, "volume_Å3_per_atom": 8.76, "magnetic_order": "none", "formation_energy_with_spin_orbit_eV_per_atom": -0.515, "band_gap_with_spin_orbit_eV": 0.0, "states_at_fermi_level_with_spin_orbit_per_eV_per_atom": 0.39, "dimensions_of_bonding": 3, "is_polar": false, "nearest_neighbours_Å": {"B–B": 1.77, "Ni–B": 2.06, "Ta–B": 2.39}, "neighbours": {"Ta": "12 B at 2.39 to 2.45 Å, 2 Ni at 2.78 Å and 6 Ta (2 at 3.04, 2 at 3.11 and 2 at 3.22 Å)", "Ni": "7 B (1 at 2.06, 2 at 2.13 and 4 at 2.27 Å), 4 Ni at 2.72 Å and 2 Ta at 2.78 Å", "B1": "3 B (2 at 1.77 and 1 at 1.84 Å), 2 Ni at 2.13 Å and 4 Ta at 2.40 Å", "B2": "3 B (2 at 1.77 and 1 at 1.84 Å) and 6 Ta (4 at 2.39 and 2 at 2.42 Å)", "B3": "2 B at 1.77 Å (118° apart), 5 Ni (1 at 2.06 and 4 at 2.27 Å) and 2 Ta at 2.45 Å"}, "lowest_mixture_of_other_formulas": [{"formula": "Ta5B12", "space_group": "R-3m", "share_of_atoms": 0.591, "formation_energy_eV_per_atom": -0.711, "structure_is_from": "our own calculations"}, {"formula": "Ni4B3", "space_group": "Pnma", "share_of_atoms": 0.304, "formation_energy_eV_per_atom": -0.283, "structure_is_from": "the Materials Project"}, {"formula": "TaNiB2", "space_group": "Pnma", "share_of_atoms": 0.104, "formation_energy_eV_per_atom": -0.674, "structure_is_from": "the Materials Project"}], "energy_above_that_mixture_meV_per_atom": 58}, "notes_on_the_results": {"notes": ["The relaxed crystal is itself among the listed phases, one from OQMD.", "No lower state came from starting with parallel or opposed spins. The first, coarse run had moments, which died in the relaxation."]}, "run_times": {"relaxation_and_ground_state": ["The learned potential PET-OMat, first guess at the structure, which DFT may not use (10 atoms): 10 s on 4 vCPUs (AMD EPYC).", "r²SCAN single point, 8 runs (10 atoms): from 6 s (336 k-points, light settings) to 13 s (336 k-points, spin-polarised, light settings) on 4 vCPUs (AMD EPYC), summing to 87 s.", "r²SCAN single point, 4 runs (20 atoms, spin-polarised, light settings): from 10 s (168 k-points) to 18 s (240 k-points) on 16 vCPUs, summing to 51 s.", "r²SCAN relaxation, 3 runs (10 atoms): from 10 s (960 k-points, 4 steps) to 19 s (480 k-points, spin-polarised, 7 steps) on 16 vCPUs (AMD EPYC), summing to 44 s.", "r²SCAN single point with band energies (10 atoms, 528 k-points, bands at 398 k-points): 8 s on 16 vCPUs (AMD EPYC).", "r²SCAN single point with density of states (10 atoms, 270 k-points, 2,160-point k-mesh for the density of states): 8 s on 16 vCPUs (AMD EPYC).", "r²SCAN+SOC single point with density of states (10 atoms, 270 k-points, 2,160-point k-mesh for the density of states): 26 s on 16 vCPUs (AMD EPYC).", "Together these used 43 vCPU-minutes."]}}